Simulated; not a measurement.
{"formula": "Na3NiH5", "space_group": "Cmcm", "property": "band gap under pressure", "method": {"name": "r²SCAN, from cells of slightly less and more volume with the shape and atoms relaxed, at 0 K", "program": "dft", "known_error": "In our tests of r²SCAN on nine mostly stiff crystals without moments, the gap's dE/d ln V was on average 1.0 eV from the measured one and its dE/dP 7 meV per GPa, though a soft crystal's error per GPa can be many times that."}, "caution": "Some of these results are doubtful; see the notes after them.", "structure": {"cell": {"a": 7.536, "b": 6.89, "c": 7.402}, "sites": [["Na", "4c", 0, 0.1723, 0.25], ["Na", "8e", 0.2919, 0, 0], ["Ni", "4c", 0, 0.7472, 0.25], ["H", "4c", 0, 0.5069, 0.25], ["H", "8f", 0, 0.2048, 0.5494], ["H", "8g", 0.2002, 0.7722, 0.25]], "relaxed_in": "r²SCAN", "starting_structure": "a calculated one from the Open Quantum Materials Database"}, "values": {"gap_slope_with_pressure_meV_per_GPa": -6.0, "gap_slope_with_log_volume_eV": 0.2, "least_direct_gap_slope_with_log_volume_eV": -0.62, "hydrostatic_bulk_modulus_GPa": 33.0}, "ground_state": {"method": "r²SCAN", "program": "dft", "energy_above_hull_meV_per_atom": 9, "band_gap_eV": 0.58, "magnetic_order": "none"}, "notes_on_the_results": {"notes": ["With 2% less and more volume (steps of 0.02 in ln V), and the shape and atoms relaxed, the pressure changes by +0.69 and −0.63 GPa, which is a bulk modulus of 33.0 GPa. Each 1% of volume changes a by 0.43%, b by 0.31% and c by 0.26%.", "The r²SCAN gap changes by −3 meV when squeezed and by +5 meV when stretched, so dE/d ln V is 0.20 eV and dE/dP is −6.0 meV per GPa.", "The least direct gap changes by +13 meV when squeezed and by −12 meV when stretched, so its dE/d ln V is −0.62 eV and its dE/dP is 18.9 meV per GPa.", "A slope of under 1 eV in the volume is within the method's error, so even its sign is unsure.", "The remaining notes are on the crystal's structure and ground state.", "At its size, the gap in r²SCAN is typically 20 to 40% too narrow, by our tests, and can be under half the real one."]}, "run_times": {"this_property": ["r²SCAN relaxation in a fixed cell, 6 runs (18 atoms, 192 k-points): from 6 s (2 steps) to 16 s (5 steps) on 16 vCPUs (AMD EPYC), summing to 67 s.", "r²SCAN single point with band energies, 3 runs (18 atoms, 108 k-points, bands at 42 k-points): 11 to 12 s each on 4 vCPUs (AMD EPYC), summing to 35 s.", "Together these used 20 vCPU-minutes."]}}